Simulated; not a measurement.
{"formula": "Ba2CaAg3Sb4", "space_group": "P-4m2", "property": "Bader charges", "method": {"name": "r²SCAN+rVV10, with Bader's analysis of the density", "program": "our DFT code", "known_error": "In our tests on over 100 crystals, our DFT code's and VASP's mean charges of an element differed by 0.01 e in the median, and by about 0.3 e at most, in perchlorates, where our DFT code's match a calculation with all the electrons."}, "notes": ["Sites are numbered by element in the order of the structure's list, and are given only where an element's atoms differ by 0.05 e or more.", "A Bader charge is not an oxidation state: in a salt it's usually smaller, and in an alloy it also counts how the atoms share the space.", "Our own script averages the atoms' charges, and gives any maximum of the density on a bond between two like atoms of a non-metal or metalloid to those atoms.", "Electrons between the atoms, as in an electride, count as an atom's unless the density has a maximum there.", "The values leave out spin–orbit coupling."], "values": {"mean_charges_e": {"Ba": 1.33, "Ca": 1.35, "Ag": -0.27, "Sb": -0.8}, "charges_of_unlike_sites_e": {"Sb1": -0.36, "Sb2": -0.36, "Sb3": -1.23}, "mean_basin_volumes_Å3": {"Ba": 28.9, "Ca": 14.9, "Ag": 24.1, "Sb": 35.5}}, "structure": {"cell": {"a": 4.884, "c": 12.038}, "sites": [["Ba", "2g", 0, 0.5, 0.2672], ["Ca", "1a", 0, 0, 0], ["Ag", "1b", 0.5, 0.5, 0], ["Ag", "2g", 0, 0.5, 0.6239], ["Sb", "1c", 0.5, 0.5, 0.5], ["Sb", "1d", 0, 0, 0.5], ["Sb", "2g", 0, 0.5, 0.8524]], "relaxed_in": "r²SCAN+rVV10", "starting_structure": "a calculated one from the Alexandria database"}, "ground_state": {"method": "r²SCAN+rVV10", "program": "our DFT code", "energy_above_hull_meV_per_atom": 47, "magnetic_order": "none"}, "run_times": {"this_property": ["Our DFT code, r²SCAN+rVV10 single point with Bader charges (10 atoms, 294 k-points): 39 s on 4 vCPUs (AMD EPYC)."]}}